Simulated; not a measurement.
{"step": "CH3N* → CH2N* + H*", "face": "TiN(100)", "about": "Part of a network of reactions for the thermal atomic layer deposition of TiN on itself. The slab was cut from the crystal at rev-vdW-DF2's lattice (a = 4.230 Å), and is 6.4 Å thick, with its lowest 50% of atoms held and N and Ti outermost. In rev-vdW-DF2 it had the lowest surface energy of 6 endings with the film's own formula, of 6 low-index faces that aren't polar, each in its smallest cell. In rev-vdW-DF2's tests of this slab with Cl, CO and an adatom, a finer k-mesh than the energies' moved an energy of adsorption by up to 0.03 eV (1.4%), a wider cell (where the site was the same) by 0.010 eV (0.5%), and more held layers by 0.12 eV (6.2%), where the percentages are of those energies' mean size. Its low work function can bring the program's warning of density in the vacuum, but 7.5 Å more vacuum moved the energies of NH₃, NH₂ and Br by under 0.001 eV (0.1% of their binding). Vibrations are taken on a rigid slab, so by the reduced mass the stretch of a bond to one of its N, other than H's, can be a quarter or more too low.", "method": "Plane-wave PAW DFT in our DFT code. rev-vdW-DF2 made the structures and vibrations, from starts that learned potentials proposed, and r²SCAN+rVV10, optB88-vdW and RPBE are single points on those structures. optB88-vdW is close kin to rev-vdW-DF2, so their agreement shows little, and RPBE has no dispersion, so it binds large fragments too weakly. A star marks what is adsorbed. Each fragment is alone in its cell on a clean face, where a film that grows is crowded and rough. Energies are electronic, with no zero-point energy unless they say so. The slab is Ti48N48, with its lowest 48 atoms held, in a cell of 1.07 nm² by 22.5 Å, with a dipole correction. Its k-mesh is 2×2 shifted for structures and 3×3 for energies, which are extrapolated from a Gaussian smearing of 0.2 eV. Each energy had a search for lower electronic states. rev-vdW-DF2's also tested for a magnet, and the other methods have spin only where it found one. Wavenumbers are with the slab held still, so by the reduced mass the stretch of a bond to one of its atoms is too low, by up to about half where that atom is much the lighter. Reactants and products are each at their lowest found, and apart, from runs that aren't among those timed here. Atoms count as bonded within 1.22 times the sum of their covalent radii plus 0.1 Å, and hollows of different stacking aren't told apart.", "search": "The learned potential PET-MAD began 18 scans and 40 guesses with the bonds half made, and refined the lowest, which it also tried at 24 other places. Another learned potential climbed from 32 copies of the lowest tops. DFT tried 1 of the lowest paths, and a lower one may exist. Moves between sites and conformers are taken to be faster than the step. One calculator jumped between all these structures, which is the likely cause of any warning on its trajectory's energy.", "known_errors": ["Against 15 barriers of small molecules on Ru, Rh, Ir and NiAl, derived from measurements (three are those of functionals that match molecular beams, one of them RPBE), the mean absolute error was 0.41 eV (46% of the mean size) in rev-vdW-DF2, 0.50 (55%) in r²SCAN+rVV10, 0.35 (39%) in optB88-vdW and 0.16 (18%) in RPBE. On average rev-vdW-DF2 put the 7 from the gas 0.56 eV (77%) too low, the 5 splittings on the surface 0.29 eV (31%) too low and the 3 recombinations 0.28 eV (22%) too high. In rev-vdW-DF2, 29 differences between them of over 0.2 eV (0.87 on average) were 58% off, and 86% had the right sign. So rev-vdW-DF2 missed our pass mark (0.2 eV and 25%, with differences under 50% off and 85% right in sign). RPBE met it. Trends between faces are barely tested. No measured case had a halogen, a precursor or a large ligand, or was on Mo or a silicide.", "A random 162 steps were searched again on PET-MAD alone, about three times as hard and from another seed. In rev-vdW-DF2 its top was over 0.1 eV lower (about 14% of a typical barrier) in 24, and that much higher in 11. Only 10 of the lower ones were converged saddles that lead to the products, and those were at most 0.5 eV lower.", "As a test of the program alone, VASP made r²SCAN+rVV10 single points on the same structures for 1099 steps of smaller fragments without spin. Its barriers differed from our DFT code's by a mean 0.004 eV (0.6% of their mean size), and by at most 0.03."], "outcome": "The top is a saddle that was converged on DFT's forces, with a negative curvature along its mode. DFT relaxations from its two sides gave the structures before and after it. Those could stop at 0.05 eV/Å, so either may be a shelf and no true minimum.", "top_above_the_reactants_eV": {"rev-vdW-DF2": 1.01, "r²SCAN+rVV10": 1.05, "optB88-vdW": 1.0, "RPBE": 1.3, "range": "0.30 eV, 28% of their mean size (0.05 eV without RPBE)"}, "reaction_energy_eV": {"rev-vdW-DF2": 0.76, "r²SCAN+rVV10": 0.75, "optB88-vdW": 0.72, "RPBE": 0.93, "range": "0.21 eV, 27% of their mean size (0.04 eV without RPBE)", "signs": "agree"}, "rates": {"about": "By transition-state theory, at kT/h over the highest in free energy of the top and the two sides, with no tunnelling, diffusion or count of equivalent paths. Where two fragments meet, a constant is per site, and is to be multiplied by both coverages. The adsorbate's atoms vibrate harmonically on a rigid slab, with imaginary modes and those under 50 cm⁻¹ raised to that, which understates the entropy of what is loosely bound.", "°C": [200, 300, 400], "forward": {"rev-vdW-DF2_zero_point_change_to_the_top_eV": -0.18, "rev-vdW-DF2_prefactor_over_the_top_at_300_°C_per_s": "1.0e+12", "log10_rate_constant_per_s": {"rev-vdW-DF2": [3.1, 4.7, 5.8], "r²SCAN+rVV10": [2.7, 4.4, 5.6], "optB88-vdW": [3.2, 4.8, 5.9], "RPBE": [0.0, 2.2, 3.7], "range": [3.2, 2.6, 2.2], "range_without_RPBE": [0.5, 0.4, 0.3]}}, "backward": {"rev-vdW-DF2_zero_point_change_to_the_top_eV": 0.0, "rev-vdW-DF2_prefactor_over_the_top_at_300_°C_per_s": "1.6e+12", "log10_rate_constant_per_s": {"rev-vdW-DF2": [9.5, 10.0, 10.3], "r²SCAN+rVV10": [9.0, 9.6, 10.0], "optB88-vdW": [9.2, 9.7, 10.1], "RPBE": [8.2, 8.9, 9.4], "range": [1.3, 1.1, 0.9], "range_without_RPBE": [0.5, 0.4, 0.3]}}}, "in_rev-vdW-DF2": {"apart": {"CH3N*": "N to 1 Ti", "CH2N*": "N to 1 Ti", "H*": "H to 1 Ti"}, "along_the_path": {"before": {"eV_against_the_top_on_the_structures_mesh": -1.02, "parting_C1–H2_Å": 1.11, "bonded": "N to 1 Ti"}, "top": {"eV_against_the_top_on_the_structures_mesh": 0.0, "parting_C1–H2_Å": 1.95, "bonded": "H to 1 Ti; N to 1 Ti"}, "after": {"eV_against_the_top_on_the_structures_mesh": -0.19, "parting_C1–H2_Å": 3.04, "bonded": "H to 1 Ti; N to 1 Ti"}}, "at_the_top": {"bonds_to_the_slab_Å": {"H2–Ti(s)": [1.85], "N5–Ti(s)": [1.86]}, "own_bonds_Å": {"C1–H3": 1.11, "C1–H4": 1.11, "C1–N5": 1.28}, "bader_charge_e": -0.93, "bader_charges_e": {"C1": 0.69, "H2": -0.42, "H3": 0.03, "H4": 0.03, "N5": -1.26}, "work_function_eV": {"clean": 3.17, "with_it": 3.59}, "d_band_centre_of_the_bonded_atoms_when_clean_eV": 0.79, "largest_move_of_a_slab_atom_Å": 0.38, "wavenumbers_cm-1": "286i 57 191 220 324 409 522 683 946 1086 1250 1414 1566 2866 2916", "structure_Å": "C1 0.00 0.00 2.85; H2 1.11 1.25 1.84; H3 0.86 -0.17 3.52; H4 -0.60 0.90 3.09; N5 -0.44 -0.91 2.06; Ti(s) 1.14 1.39 0.00; Ti(s) -0.55 -1.14 0.22"}}, "run_times": ["a search for a fragment's poses with the learned potential PET-MAD (101 atoms): 135 s on 16 vCPUs (AMD EPYC).", "a search for a step's saddles with the learned potential PET-MAD (101 atoms): 1,389 s on 16 vCPUs (Intel Xeon).", "rev-vdW-DF2 search for a saddle and its ends in our DFT code, with the learned potential PET-MAD choosing the steps (101 atoms): 403 s on 16 vCPUs (AMD EPYC).", "rev-vdW-DF2 relaxation of a slab in our DFT code (96 atoms): 72 s on 16 vCPUs (Intel Xeon).", "rev-vdW-DF2 single point on a slab in our DFT code, with a search for lower electronic states, 3 runs (96 to 101 atoms): 50 to 521 s each on 16 vCPUs (AMD EPYC, Intel Xeon).", "r²SCAN+rVV10 single point on a slab in our DFT code, with a search for lower electronic states, 2 runs (96 to 101 atoms): 131 to 342 s each on 16 vCPUs (AMD EPYC, Intel Xeon).", "optB88-vdW single point on a slab in our DFT code, with a search for lower electronic states, 2 runs (96 to 101 atoms): 54 to 105 s each on 16 vCPUs (AMD EPYC, Intel Xeon).", "RPBE single point on a slab in our DFT code, with a search for lower electronic states, 2 runs (96 to 101 atoms): 47 to 55 s each on 16 vCPUs (Intel Xeon).", "searches for saddles and their ends with a learned potential, and not DFT (101 atoms): 16 s on one shared H100.", "rev-vdW-DF2 force constants of an adsorbate by finite differences in our DFT code (101 atoms): 793 s on 16 vCPUs (Intel Xeon)."]}